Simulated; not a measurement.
{"formula": "Ca4SiN4", "space_group": "P2_1/c", "property": "point defect", "of": {"defect": "Si on N's site", "site": ["N", "4e", 0.3984, 0.5306, 0.6047]}, "method": {"name": "HSE06 supercell at one k-point, with the atoms held where r²SCAN left them after a search in PBEsol, and corrected for its size", "program": "VASP 6.6.1, with our DFT code for the band gap and the permittivities, and pydefect 0.10.1 for the correction"}, "notes": ["Only the nearest neighbours are listed, so longer bonds may be left out.", "The remaining notes are on the crystal's structure and ground state.", "The gap in r²SCAN is typically 20 to 30% too narrow, by our tests."], "caution": "Some of these results are doubtful; see the notes after them.", "structure": {"cell": {"a": 9.138, "b": 5.958, "c": 10.952, "beta": 116.29}, "sites": [["Ca", "4e", 0.0459, 0.0805, 0.3787], ["Ca", "4e", 0.149, 0.0776, 0.154], ["Ca", "4e", 0.3548, 0.6514, 0.2317], ["Ca", "4e", 0.4194, 0.244, 0.4563], ["Si", "4e", 0.233, 0.6464, 0.4516], ["N", "4e", 0.0941, 0.7458, 0.5114], ["N", "4e", 0.1626, 0.0684, 0.8256], ["N", "4e", 0.3001, 0.621, 0.8885], ["N", "4e", 0.3984, 0.5306, 0.6047]], "relaxed_in": "r²SCAN", "starting_structure": "a measured one from the Crystallography Open Database"}, "values": {"host_band_gap_eV": 2.46, "stable_charges": [2, 1, 0, -1], "further_charges_may_be_stable": true, "transition_levels": [{"charges": "+2/+1", "above_valence_band_eV": 0.63, "below_conduction_band_eV": 1.83}, {"charges": "+1/0", "above_valence_band_eV": 1.48, "below_conduction_band_eV": 0.98}, {"charges": "0/-1", "above_valence_band_eV": 1.77, "below_conduction_band_eV": 0.7}]}, "ground_state": {"method": "r²SCAN", "program": "our DFT code", "energy_above_hull_meV_per_atom": 0, "magnetic_order": "none"}, "notes_on_the_results": {"notes": ["Charges from +3 to −1 were calculated, in a supercell of 72 atoms whose images lie 10.9 Å apart. There, at one mean-value k-point, away from Γ, VASP relaxed 16 defect structures with PBEsol, and then, with r²SCAN, the best at each charge that the defect held. A relaxation stops, often at its first step in the second functional, once it is predicted to gain under 4 meV more in the first or 8 meV in the second, and that gain is counted. One that runs out of steps may have up to 50 meV left. The size correction (after Kumagai and Oba) uses a static permittivity of 13.2 to 17.7 by axis. Of three sites it is on the one that is lowest at a charge of −1, by 1.33 and 2.04 eV in PBEsol. Its other charges were started only there, and on another site its levels may differ. Of the four sites that N has, only three were calculated.", "VASP then ran HSE06 on five of the defect's structures and on the perfect cell, with the atoms held. Those are the states that were stable in r²SCAN or might become so, and the hybrid hasn't tested any other charge. The valence-band top is the perfect cell's highest level, moved by r²SCAN's step from its k-point to the true top, and the gap of 2.5 eV is HSE06's by our DFT code.", "As the Fermi level rises through the gap, the defect's charge seems to go from +2 to +1, then 0, then −1. (+2/+1) lies 0.63 eV above the valence-band top and 1.83 eV below the conduction-band bottom. (+1/0) lies 1.48 eV above the valence-band top and 0.98 eV below the conduction-band bottom. (0/−1) lies 1.77 eV above the valence-band top and 0.70 eV below the conduction-band bottom.", "Counting from the valence-band top, the study from r²SCAN's energies, in the same gap, has (+3/+2) at 0.04 eV; (+2/+1) at 0.70 eV; (+1/0) at 1.39 eV; (0/−1) at 1.82 eV.", "At a charge of −1, it has 1 Si at 2.40 Å and 7 Ca at 2.59 to 3.42 Å, where N had 1 Si at 1.82 Å and 5 Ca at 2.42 to 2.64 Å, and lies 0.7 Å off the site. At a charge of 0, with one unpaired electron and 47% of the atoms' spin on one Si, it has 1 Si at 2.42 Å and 6 Ca at 2.64 to 3.24 Å, where N had 1 Si at 1.82 Å and 5 Ca at 2.42 to 2.64 Å, and lies 0.7 Å off the site. At a charge of +1, it has 1 N at 2.07 Å, 1 Si at 2.28 Å and 1 Ca at 2.72 Å, where N had 1 Si at 1.82 Å and 5 Ca at 2.42 to 2.64 Å (of which 4 Ca are now 2.73 to 3.05 Å away), and lies 0.5 Å off the site. At a charge of +2, with one unpaired electron and 40% of the atoms' spin on one Si, it has 1 N at 1.91 Å, 1 Si at 2.29 Å and 1 Ca at 2.71 Å, where N had 1 Si at 1.82 Å and 5 Ca at 2.42 to 2.64 Å (of which 4 Ca are now 2.81 to 3.15 Å away), and lies 0.6 Å off the site, and one N atom has moved 0.8 Å towards the defect's site.", "The study in r²SCAN has these doubts, which the hybrid hasn't tested. A separate search, for the crystal's doping limits, found this defect lower, with a formation energy at the valence-band top of 0.14 eV at a charge of +6, −0.96 eV at +5, 0.08 eV at +4 and 0.42 eV at +3, though perhaps on another site. So a stable charge or a level may be missing or wrong here.", "HSE06 often makes so wide a gap too narrow, by a few tenths of an eV or, in the widest, by over 2 eV, so levels may lie further from one edge or both than is given, and one just inside the true gap may be missed.", "The remaining notes are on the crystal's structure and ground state.", "Learned potentials relaxed some other structures of this formula and put them higher, and DFT didn't calculate them, so one may still be lower."], "on_the_method": {"known_error": "This sort of defect wasn't checked systematically, but donors' levels deeper than 0.1 eV were 0.3 eV from measured ones on average, and anion vacancies' 0.5 eV."}}, "run_times": {"this_property": ["Our DFT code, r²SCAN single point (36 atoms, 24 k-points): 13 s on 4 vCPUs (Intel Xeon 6975P-C).", "Our DFT code, HSE06 single point (36 atoms, 24 k-points): 2.1 min on 32 vCPUs (AMD EPYC).", "Our DFT code, r²SCAN single point with band energies (36 atoms, 50 k-points, bands at 4 k-points): 9 s on 16 vCPUs (AMD EPYC).", "Our DFT code, r²SCAN DFPT Γ-point phonons, permittivity and Born charges with their ground state (36 atoms, 36 k-points, further k-points of its own for the field's response): 1.9 min on 16 vCPUs (AMD EPYC).", "pydefect, finite-size charge corrections, 21 runs: 2 to 3 s each on 4 vCPUs, summing to 46 s.", "Its runs, timed or not, include those on the perfect crystal, and the semilocal search for the defect's structures."]}}